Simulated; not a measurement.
{"formula": "C10H14Cu2N4O8", "space_group": "P-1", "property": "band gap and magnetic moments under pressure", "method": {"name": "r²SCAN+rVV10, from cells of slightly less and more volume with the shape and atoms relaxed, at 0 K", "program": "dft", "known_error": "In our tests of r²SCAN on nine mostly stiff crystals without moments, the gap's dE/d ln V was on average 1.0 eV from the measured one and its dE/dP 7 meV per GPa, though a soft crystal's error per GPa can be many times that, and those tests say nothing of a magnet's slopes."}, "notes": ["The remaining notes are on the crystal's structure and ground state.", "r²SCAN binds monovalent Cu in oxides too weakly against divalent Cu and the metal, by about 0.1 eV for each Cu atom in our test against measurement. So it makes Cu₂O unstable against CuO and Cu, though the real one is stable.", "Without a U, the gap in r²SCAN+rVV10 of a compound with moments on an open d shell can be several times too narrow.", "r²SCAN+rVV10 can choose the wrong magnetic order, or give one to a crystal that really has none."], "caution": "Some of these results are doubtful; see the notes after them.", "structure": {"cell": {"a": 6.816, "b": 10.315, "c": 10.348, "alpha": 105.72, "beta": 96.19, "gamma": 100.6}, "sites": [["Cu", "1a", 0, 0, 0], ["Cu", "1g", 0, 0.5, 0.5], ["Cu", "2i", 0.0674, 0.3179, 0.1863], ["C", "2i", 0.1509, 0.7264, 0.3828], ["C", "2i", 0.1669, 0.6124, 0.1761], ["C", "2i", 0.2103, 0.2348, 0.9233], ["C", "2i", 0.2188, 0.025, 0.6553], ["C", "2i", 0.2806, 0.2772, 0.8055], ["C", "2i", 0.2802, 0.1785, 0.6814], ["C", "2i", 0.3432, 0.4173, 0.8169], ["C", "2i", 0.3441, 0.2218, 0.5733], ["C", "2i", 0.4016, 0.4598, 0.7078], ["C", "2i", 0.4018, 0.3613, 0.5855], ["O", "2i", 0.0079, 0.6662, 0.6378], ["O", "2i", 0.034, 0.9671, 0.6379], ["O", "2i", 0.102, 0.1332, 0.1694], ["O", "2i", 0.1845, 0.1078, 0.9143], ["O", "2i", 0.1772, 0.3287, 0.0202], ["O", "2i", 0.2498, 0.734, 0.9404], ["O", "2i", 0.3604, 0.9621, 0.6408], ["O", "2i", 0.4895, 0.7903, 0.7702], ["N", "2i", 0.0974, 0.5944, 0.3702], ["N", "2i", 0.1086, 0.5225, 0.2404], ["N", "2i", 0.1953, 0.7412, 0.2628], ["N", "2i", 0.2487, 0.865, 0.2301], ["H", "2i", 0.0397, 0.0998, 0.239], ["H", "2i", 0.0124, 0.7508, 0.6133], ["H", "2i", 0.1662, 0.8117, 0.4737], ["H", "2i", 0.1498, 0.924, 0.2682], ["H", "2i", 0.1892, 0.5911, 0.0715], ["H", "2i", 0.2714, 0.8034, 0.0287], ["H", "2i", 0.351, 0.765, 0.8866], ["H", "2i", 0.3455, 0.494, 0.9124], ["H", "2i", 0.3474, 0.1449, 0.479], ["H", "2i", 0.3926, 0.9161, 0.2818], ["H", "2i", 0.3645, 0.1695, 0.2051], ["H", "2i", 0.4459, 0.5694, 0.7189], ["H", "2i", 0.4476, 0.3912, 0.4986], ["H", "2i", 0.4299, 0.8462, 0.7211]], "relaxed_in": "r²SCAN+rVV10", "starting_structure": "a measured one from the Crystallography Open Database"}, "values": {"gap_slope_with_pressure_meV_per_GPa": null, "gap_slope_with_log_volume_eV": null, "least_direct_gap_slope_with_log_volume_eV": null, "log_moment_slope_with_log_volume": null, "hydrostatic_bulk_modulus_GPa": null}, "ground_state": {"method": "r²SCAN+rVV10", "program": "dft", "energy_above_hull_meV_per_atom": 220, "band_gap_eV": 1.78, "magnetic_order": "ferrimagnetic", "kind_of_order_is_decided_in_this_method": false}, "notes_on_the_results": {"notes": ["Under pressure the structure rearranges, with atoms moving by up to 0.26 Å, so the numbers that follow may be far off, and don't count as results. With 2% less and more volume (steps of 0.02 in ln V), and the shape and atoms relaxed, in the same magnetic order, the pressure changes by +0.48 and −0.28 GPa, which is a bulk modulus of 19.0 GPa. Each 1% of volume changes a by 0.48%, b by 0.27% and c by 0.52%, and the angles too. The r²SCAN+rVV10 gap changes by −10 meV when squeezed and by +6 meV when stretched, so dE/d ln V is 0.39 eV and dE/dP is −20.3 meV per GPa. The least direct gap changes by +16 meV when squeezed and by −9 meV when stretched, so its dE/d ln V is −0.64 eV and its dE/dP is 33.7 meV per GPa. The integral of the spin density's size, which is 0.05 μB per atom, changes by +0.04% when squeezed and by −0.05% when stretched, so d ln m/d ln V is −0.02. The net moment doesn't change.", "Its elastic constants didn't settle whether the structure is mechanically stable, and these results are for it with its symmetry kept.", "The remaining notes are on the crystal's structure and ground state.", "Its volume ends 7% smaller than in the measured structure from which it began. The calculation leaves out thermal and zero-point expansion.", "The magnetic order is undecided, since the lowest states are too close to rank with confidence."]}, "run_times": {"this_property": ["r²SCAN+rVV10 relaxation in a fixed cell, 11 runs (76 atoms, 72 k-points, spin-polarised): from 52 s (1 step) to 8.4 min (10 steps) on 16 vCPUs, summing to 46 min.", "r²SCAN+rVV10 single point with band energies, 3 runs (76 atoms, 72 k-points, spin-polarised): from 67 s to 2.1 min (both of those: bands at 58 k-points) on 16 vCPUs, summing to 4.5 min.", "Together these used 13 vCPU-hours."]}}